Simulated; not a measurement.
{"formula": "AlNbCl8", "space_group": "Cmcm", "property": "relaxed structure and formation energy", "method": {"name": "r²SCAN+rVV10", "program": "dft", "known_error": "On crystals of molecules or chains in our tests, it missed measured formation enthalpies by 0.07 eV per atom and volumes by 3% on average. Its competing phases and elements may have used any of our builds. Put on one zero, their energies agreed within 0.13 meV per atom in nine of ten, but about one magnetic run in fifty ended in another state."}, "notes": ["A learned potential took the relaxation's first steps, and DFT finished it. No distortion of lower symmetry was looked for, except any that an order of spins or orbitals brings, so the crystal may be unstable against one.", "The hull is built from a list of measured and predicted phases of these elements, in the same method. Most of those were relaxed by a learned potential and then loosely by DFT, which in a few left the potential's cell as it was.", "In our tests the cohesive energies of 22 transition metals missed by 0.4 eV per atom on average, and a compound carries its elements' errors in proportion.", "The cohesive energy is relative to free atoms, and not to free molecules.", "A label such as Cl1 counts that element's sites, in the structure's order.", "The formation energy is relative to fcc Al, bcc Nb and Cl₂ molecules.", "Our list of phases has no other structure of this formula, so none was compared.", "In a crystal of molecules, the gap in r²SCAN+rVV10 was typically 35 to 45% narrower than by G₀W₀ in our tests."], "structure": {"cell": {"a": 7.674, "b": 17.069, "c": 8.124}, "sites": [["Al", "4c", 0, 0.1853, 0.25], ["Nb", "4c", 0, 0.3922, 0.25], ["Cl", "8f", 0, 0.119, 0.0326], ["Cl", "8f", 0, 0.3699, 0.5303], ["Cl", "8g", 0.216, 0.2708, 0.25], ["Cl", "8g", 0.2266, 0.4748, 0.25]], "relaxed_in": "r²SCAN+rVV10", "before_relaxation": {"source": "a calculated one from the Materials Project", "space_group": "Cmcm", "cell": {"a": 8.079, "b": 17.406, "c": 8.291}, "sites": [["Al", "4c", 0, 0.1849, 0.25], ["Nb", "4c", 0, 0.3891, 0.25], ["Cl", "8f", 0, 0.1203, 0.0365], ["Cl", "8f", 0, 0.3675, 0.5261], ["Cl", "8g", 0.2049, 0.269, 0.25], ["Cl", "8g", 0.2173, 0.4703, 0.25]]}}, "values": {"formation_energy_eV_per_atom": -1.67, "energy_above_hull_meV_per_atom": 20, "cohesive_energy_eV_per_atom": 3.77, "band_gap_eV": 2.37, "gap_is_direct": false, "least_direct_gap_eV": 2.41, "density_g_per_cm3": 2.52, "volume_Å3_per_atom": 26.6, "magnetic_order": "none", "dimensions_of_bonding": 0, "is_polar": false, "nearest_neighbours_Å": {"Al–Cl": 2.1, "Nb–Cl": 2.24}, "neighbours": {"Al": "4 Cl (2 at 2.10 and 2 at 2.21 Å) [AlCl₄ tetrahedron, angles 97 to 115°]", "Nb": "6 Cl (2 at 2.24, 2 at 2.31 and 2 at 2.65 Å) [NbCl₆ octahedron, uneven bonds, angles 77 to 102°]", "Cl1": "1 Al at 2.10 Å", "Cl2": "1 Nb at 2.31 Å", "Cl3": "1 Al at 2.21 Å and 1 Nb at 2.65 Å (Al–Cl–Nb 93°)", "Cl4": "1 Nb at 2.24 Å"}, "shortest_distances_of_other_pairs_Å": {"Al–Nb": 3.53}, "lowest_mixture_of_other_formulas": [{"formula": "NbCl5", "space_group": "C2/m", "share_of_atoms": 0.6, "formation_energy_eV_per_atom": -1.579, "structure_is_from": "the Materials Project"}, {"formula": "AlCl3", "space_group": "C2/m", "share_of_atoms": 0.4, "formation_energy_eV_per_atom": -1.856, "structure_is_from": "the Materials Project"}], "energy_above_that_mixture_meV_per_atom": 20}, "notes_on_the_results": {"notes": ["Through its 4 Cl, Al shares an edge with 1 Nb. Through its 6 Cl, Nb shares an edge with 1 Al.", "The strongest bonds, judged by their lengths, form separate AlNbCl₈ groups, and the shortest contact between those is Cl–Cl at 3.50 Å.", "No moments survive from a start with parallel spins.", "The band gap is indirect, from a point near k = (0.3, 1, 0) to a point near k = (0, 0, 0.33). The least direct gap lies at Γ. Here k is in the reciprocal axes of the conventional cell."]}, "run_times": {"relaxation_and_ground_state": ["r²SCAN+rVV10 single point (20 atoms, 3×3×3 k-mesh, spin-polarised): 26 s on 4 vCPUs (Intel Xeon 6975P-C).", "r²SCAN+rVV10 relaxation, 2 runs (20 atoms): 24 s (3×3×3 k-mesh, 9 steps) and 34 s (90 k-points, 2 steps) on 4 vCPUs (Intel Xeon).", "r²SCAN+rVV10 single point with band energies, 2 runs (20 atoms, 3×3×3 k-mesh): 12 s (bands at 22 k-points) and 77 s (bands at 55 k-points) on 4 vCPUs (AMD EPYC).", "Together these used 12 vCPU-minutes."]}}